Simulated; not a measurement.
{"property": "adsorption energy", "adsorbate": "SF4", "adsorbate_name": "sulfur tetrafluoride", "adsorbate_formula": "F4S", "surface": "α-quartz SiO₂(0001) with 9.7 geminal silanols per nm²", "series": ["Adsorption of fluorinating gases on α-quartz SiO₂(0001) with 9.7 geminal silanols per nm², changing the gas", "Adsorption of compounds of S on α-quartz SiO₂(0001) with 9.7 geminal silanols per nm², changing the ligands", "Adsorption of the compounds MF4 on α-quartz SiO₂(0001) with 9.7 geminal silanols per nm², changing the central atom M", "Adsorption of SF4 on hydroxylated SiO₂, changing its form and face"], "definition": "The energy of the slab with one adsorbate, less those of the relaxed clean slab and the free adsorbate, so that a negative one means binding. It has no zero-point, thermal or spin–orbit term.", "method": "Plane-wave PAW DFT, with a dipole correction and Gaussian smearing of 0.01 eV, extrapolated to none. r²SCAN+rVV10 relaxed the slabs at a cutoff of 570 eV with the Γ point. rev-vdW-DF2, RPBE-D3, HSE06-D3 and ωB97M-V are self-consistent single points on those structures, at 510 eV (570 for ωB97M-V). D3 is the dftd3 library's, with zero damping for RPBE and Becke–Johnson damping for HSE06. The free adsorbate is in a box, at Γ. The DFT code's cutoffs are the middle of a smooth edge, and its single points have its search for lower electronic states. The slab's runs have no spin, and that with the adsorbate was tested for a magnetic state.", "slab": "The slab was cut from the bulk crystal, with five planes of Si. Its lowest layers are held at the bulk's places, and their cut bonds are capped with OH. Its top was annealed with the learned potential PET-MAD-S 1.6, and r²SCAN+rVV10 then chose among several forms. Its cell has 35 Si, 84 O and 28 H, and one adsorbate on one side, which is 0.70 per nm².", "search": "The learned potential PET-MAD with D3 and another learned potential proposed poses from 208 starts and 48 further moves. DFT took a few steps in 10 trials, and went on to relax 4. The search was for the whole molecule, and didn't look for its reactions, whose products may lie much lower. Starts were put in contact, so a barrier may lie between the gas and a structure here.", "known_errors": "Against 14 measured energies of small molecules on hydroxylated silica, r²SCAN+rVV10 failed our check. It missed them by 0.51 eV on average (95% of their mean), mostly binding too strongly, and changes between like cases by 0.30 eV (326%). The other methods' errors in the energies were 83% in rev-vdW-DF2, 78% in RPBE-D3, 101% in HSE06-D3 and 93% in ωB97M-V. All but one of those cases set a powder against the best site of a small patch of glass, which has deep hollows and strained Si. They leave out additions across a Si–O bond, by a rule made after the first results. On quartz, the one crystal, r²SCAN+rVV10's error was 5%. None of those adsorbates had F. In 76 adsorptions of molecules on silicon and, less often, its oxide and nitride, mostly weak ones, the mean differences from our values corrected to CCSD(T) were 8% (0.05 eV) for r²SCAN+rVV10, 10% for rev-vdW-DF2, 12% for ωB97M-V, 15% for RPBE-D3 and 17% for HSE06-D3. In 70 random cases, two searches that were at least as thorough as this one differed by over 0.05 eV in five (by up to 1.2 eV, or about 50%), and in a sixth only one of them found a minimum with the molecule whole. So a lower structure is missed in a few per cent or more. In 25 cases, 1.3 to 2 times the area moved the energy by 0.02 eV on average (1%), and 0.19 at most. In 27 cases on nine crystalline faces, a slab half as thick again moved it by 0.01 eV on average (1%) and 0.08 at most, but on rutile TiO₂(110) the thickness moved it by up to 0.3 eV (12%).", "adsorption_energy_eV": {"r²SCAN+rVV10": -0.36, "rev-vdW-DF2": -0.27, "RPBE-D3": -0.23, "HSE06-D3": -0.28, "ωB97M-V": -0.34}, "agreement": "The 5 functionals agree on the sign. They span 0.13 eV, or 36% of r²SCAN+rVV10's value.", "in_r²SCAN+rVV10": {"geometry": {"about": "A bond here is a distance within 0.4 Å of the sum of two covalent radii, or 0.3 Å with H.", "binding": "No atom of it is within bonding distance of the surface, and it has no ordinary hydrogen bond.", "pair_that_comes_nearest_to_a_bond_ang": {"adsorbate S to surface O": 2.98}, "height_of_its_lowest_F_over_the_outermost_O_ang": 1.44, "its_most_changed_bonds_free_and_adsorbed_ang": {"S–F": [[1.662, 1.7], [1.663, 1.654], [1.562, 1.559], [1.562, 1.561]]}, "largest_move_in_the_slab_but_for_H_ang": {"O": 0.05}, "shortest_distance_to_its_periodic_images_ang": 10.73}, "parts_of_the_energy_eV": {"straining_the_slab": 0.02, "straining_the_adsorbate": 0.01, "joining_the_two_in_those_shapes": -0.39}, "rVV10's_term_within_the_whole_eV": -0.17, "bader_charges_e": {"net_on_the_adsorbate's_atoms": -0.02}, "dipole_of_the_free_adsorbate_debye": 0.59, "shift_of_the_vacuum_level_on_adsorption_eV": 0.03, "vibrations": {"about": "Harmonic and unscaled. The slab is fixed. Modes against the surface are rough, and those under 100 cm⁻¹ aren't listed.", "free_per_cm": [860, 828, 718, 537, 518, 509, 451, 339, 217], "adsorbed_per_cm": [858, 830, 689, 523, 511, 498, 442, 337, 230], "change_of_zero_point_energy_on_adsorption_eV": 0.01}, "other_relaxed_structures": [{"binding": "No atom of it is within bonding distance of the surface. It accepts 1 hydrogen bond.", "energy_from_the_same_zero_eV": -0.35}], "structure": {"about": "In Å, from the slab's nearest atom, with z along the outward normal.", "cell_ang": [[12.878, 0.0, 0.0], [-6.439, 11.153, 0.0], [0.0, 0.0, 30.0]], "adsorbate": ["S -3.35 -0.26 2.59", "F -2.19 -0.05 3.61", "F -3.94 1.18 2.53", "F -4.35 -0.56 3.87", "F -2.27 0.23 1.37"], "nearest_atoms_of_the_slab": ["H 0.00 0.00 0.00", "H -4.61 1.57 -0.07", "H -1.28 -1.96 0.06", "H -2.18 2.76 0.12", "O -2.77 -0.21 -1.47", "O -4.94 -0.23 0.07", "O -4.20 2.43 -0.26", "O -0.32 -1.80 0.08", "Si -4.01 -1.11 -0.96", "O 0.43 0.84 -0.25", "O -3.28 -2.36 -0.24", "O -1.24 3.00 0.07", "H -5.90 -0.41 0.03", "Si -0.33 2.09 -0.94"]}}, "orbital_levels_from_the_vacuum_eV": {"about": "A thin slab's edges differ from a thick crystal's, and may be those of either face. An empty level within 1.2 eV of the vacuum is left out.", "r²SCAN+rVV10": {"clean_slab_over_the_whole_zone": {"highest_filled": -8.37, "lowest_empty": -1.91}, "free_adsorbate": {"highest_filled": -8.72, "lowest_empty": -3.04}, "with_the_adsorbate_on_the_mesh": {"highest_filled": -8.4, "lowest_empty": -3.04, "shares_of_those_on_the_adsorbate": [0.0, 0.95]}}, "HSE06": {"clean_slab_over_the_whole_zone": {"highest_filled": -9.29, "lowest_empty": -1.64}, "free_adsorbate": {"highest_filled": -9.65, "lowest_empty": -2.61}, "with_the_adsorbate_on_the_mesh": {"highest_filled": -9.33, "lowest_empty": -2.57, "shares_of_those_on_the_adsorbate": [0.0, 0.95]}}}, "runs_below": "They are those on the slab with its adsorbate, and any that ran out of memory. The references' had like inputs, and are left out with their warnings. The first steps were stopped after six on purpose, which the DFT code can call a failure.", "run_times": ["relaxations with a learned potential, and not DFT (152 atoms): 18 s on one shared H100.", "search for poses with the learned potential PET-MAD-S 1.6.0 and D3 (152 atoms): 1,040 s on 16 vCPUs (Intel Xeon).", "r²SCAN+rVV10 first steps from several poses in the DFT code, 3 runs (152 atoms): 355 to 789 s each on 8 vCPUs (Intel Xeon).", "r²SCAN+rVV10 relaxation, 4 runs (152 atoms): 130 to 344 s each on 8 vCPUs (Intel Xeon).", "r²SCAN+rVV10 forces at displaced structures, for vibrations, in the DFT code (152 atoms): 824 s on 8 vCPUs (AMD EPYC).", "r²SCAN+rVV10 single point, 3 runs (152 atoms): 244 to 341 s each on 8 vCPUs (Intel Xeon).", "rev-vdW-DF2 and RPBE single points (152 atoms): 35 s on 8 vCPUs (AMD EPYC).", "HSE06 single point (152 atoms): 261 s on 8 vCPUs (AMD EPYC).", "run in the DFT code that needed more memory: 863 s on 8 vCPUs (Intel Xeon).", "ωB97M-V single point (152 atoms): 543 s on 16 vCPUs (AMD EPYC)."]}